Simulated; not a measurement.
{"formula": "Ba3CaCu", "space_group": "Pm-3m", "property": "electric field gradients and quadrupole couplings", "method": {"name": "r²SCAN", "program": "dft", "known_error": "In our tests on 74 crystals, 83 quadrupole couplings of various elements lay typically 10% from the measured ones, and within 25% four times in five, though small ones can be far off."}, "notes": ["The gradients are for atoms at rest. Vzz is the tensor's principal value of largest size. A coupling is the size of eQVzz/h, for the isotope's tabulated quadrupole moment Q (Stone, IAEA, INDC(NDS)-0833, 2021)."], "values": {"sites": {"Ba": {"Vzz_1e21_V_per_m2": -4.95, "asymmetry": 0.0, "Vzz_axis": "along ⟨100⟩ (towards a neighbouring Cu)", "isotope": "137Ba", "quadrupole_coupling_size_MHz": 28.3, "highest_NQR_line_MHz": 14.1}, "Ca": {"Vzz_1e21_V_per_m2": 0.0}, "Cu": {"Vzz_1e21_V_per_m2": 0.0}}}, "structure": {"cell": {"a": 6.383}, "sites": [["Ba", "3c", 0, 0.5, 0.5], ["Ca", "1a", 0, 0, 0], ["Cu", "1b", 0.5, 0.5, 0.5]], "relaxed_in": "r²SCAN", "starting_structure": "a calculated one from the Alexandria database"}, "ground_state": {"method": "r²SCAN", "program": "dft", "energy_above_hull_meV_per_atom": 107, "magnetic_order": "none"}, "notes_on_the_results": {"notes": ["Among the atoms of Ba, Vzz lies along 3 different directions."]}, "run_times": {"this_property": ["r²SCAN single point with electric field gradients, 2 runs (5 atoms): 19 s (686 k-points) and 26 s (1,458 k-points) on 4 vCPUs (Intel Xeon)."]}}